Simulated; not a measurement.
{"formula": "FeCr2S4", "space_group": "Fd-3m", "property": "sound speeds, the Debye temperature, and rough estimates of the thermal conductivity", "method": {"name": "Christoffel's equation for sound, starting from the crystal as relaxed in AM05", "program": "VASP 6.6.1", "run_in": "AM05", "by_quantity": ["Debye temperature, longitudinal speed of sound, transverse speed of sound: AM05, from the elastic constants"], "in_general": "The elastic constants, from strained cells in the ground state's own method, give the speeds and the Debye temperature. Cahill's model gives the conductivity of a glass, and Slack's formula a rough one for the crystal, with no scattering calculated and the anharmonicity guessed from Poisson's ratio. In our test on 51 measured crystals, with r²SCAN's elastic constants, Slack's was typically off by a factor of 2.6, either way. The ground state's own program gives the stresses. Our own scripts fit the elastic constants to them, and apply the published formulas.", "caveats": ["The ground state's runs didn't search the filling of the open d or f shell, so a state of lower energy, perhaps with a gap, may have been missed."]}, "structure": {"origin_choice": 2, "cell": {"a": 9.705}, "sites": [["Fe", "8a", 0.125, 0.125, 0.125], ["Cr", "16d", 0.5, 0.5, 0.5], ["S", "32e", 0.2572, 0.2572, 0.2572]], "relaxed_in": "AM05", "starting_structure": "a measured one from the Crystallography Open Database"}, "values": {"longitudinal_sound_speed_of_a_polycrystal_in_km/s": 5.64, "shear_sound_speed_of_a_polycrystal_in_km/s": 3.04, "Debye_mean_of_the_sound_speeds_in_km/s": 3.4, "highest_sound_speed_in_any_direction_in_km/s": 5.66, "lowest_sound_speed_in_any_direction_in_km/s": 3.03, "acoustic_impedance_of_a_polycrystal_in_MRayl": 23.6, "Debye_temperature_from_the_elastic_constants_in_K": 399, "least_lattice_thermal_conductivity_at_300_K_by_Cahill's_model_in_W/(m_K)": 0.9, "lattice_thermal_conductivity_at_300_K_by_Slack's_formula_in_W/(m_K)": null}, "notes_on_the_results": {"notes": ["Sound, from the elastic constants by VASP's AM05: in a polycrystal 5.64 km/s lengthwise and 3.04 in shear, from a bulk modulus of 81.3 GPa, a shear modulus of 38.8 GPa and a density of 4.19 g/cm³. Its acoustic impedance is 23.6 MRayl.", "The three waves' speeds in km/s are 5.66, 3.03 and 3.03 along a. Over all directions they range from 3.03 to 5.66.", "Debye temperature: 399 K, from a mean speed of 3.40 km/s, which is over the single crystal's directions and weights the slowest waves most.", "Cahill's model gives 0.90 W/(m K) at 300 K for the conductivity that its lattice would have as a glass, which is roughly the least that it could have.", "In AM05 it is a metal, whose electrons carry and scatter heat, so Slack's estimate is left out."]}, "run_times": {"this_calculation": ["The learned potential PET-OMat, finite-difference Hessian to precondition DFT's relaxation, 3 runs (14 atoms): 9 to 11 s each on 4 vCPUs (AMD EPYC), summing to 31 s.", "VASP, AM05 relaxation in a fixed cell for the elastic constants, 3 runs (14 atoms, 9×9×9 k-mesh, spin-polarised): from 9.3 min (3 steps) to 77 min (5 steps) on 16 vCPUs, summing to 2.4 h.", "Together these used 39 vCPU-hours."]}}